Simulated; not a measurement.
{"formula": "RbAu2P", "space_group": "Cmcm", "property": "relaxed structure and formation energy", "method": {"name": "r²SCAN+rVV10", "program": "our DFT code"}, "notes": ["A learned potential took the relaxation's first steps, and DFT finished it. No distortion of lower symmetry was looked for, except any that an order of spins or orbitals brings, so the crystal may be unstable against one.", "The values with spin–orbit coupling rest on a further run, with no atom moved. All the others leave it out. In our tests on six compounds, our DFT code and VASP differed by 0.01 eV per atom on average in the coupling's effect on the formation energy.", "The hull is built from a list of measured and predicted phases of these elements, in the same method. Most of those were relaxed by a learned potential and then loosely by DFT, which in a few left the potential's cell as it was.", "In our tests the cohesive energies of 22 transition metals missed by 0.4 eV per atom on average, and a compound carries its elements' errors in proportion.", "A label such as Au1 counts that element's sites, in the structure's order.", "The formation energy is relative to bcc Rb, fcc Au and black P (measured enthalpies usually start from red P or else from white P, which lies higher)."], "caution": "Some of these results are doubtful; see the notes after them.", "values": {"formation_energy_eV_per_atom": -0.414, "energy_above_hull_meV_per_atom": 0, "cohesive_energy_eV_per_atom": 3.41, "band_gap_eV": 1.09, "gap_is_direct": false, "least_direct_gap_eV": 1.19, "density_g_per_cm3": 7.5, "volume_Å3_per_atom": 28.23, "magnetic_order": "none", "formation_energy_with_spin_orbit_eV_per_atom": -0.402, "band_gap_with_spin_orbit_eV": 1.09, "least_direct_gap_with_spin_orbit_eV": 1.15, "dimensions_of_bonding": 3, "is_polar": false, "nearest_neighbours_Å": {"Au–P": 2.34, "Rb–P": 3.46}, "neighbours": {"Rb": "1 P at 3.46 Å [6 more P at 4.15 to 4.27 Å]", "Au1": "2 P at 2.35 Å (180° apart)", "Au2": "2 P at 2.34 Å (153° apart)", "P": "4 Au (2 at 2.34 and 2 at 2.35 Å) and 1 Rb at 3.46 Å"}, "shortest_distances_of_other_pairs_Å": {"Rb–Au": 3.49, "Au–Au": 3.56}, "lowest_mixture_of_other_formulas": [{"formula": "RbAuP", "space_group": "Cmce", "share_of_atoms": 0.75, "formation_energy_eV_per_atom": -0.54, "structure_is_by_analogy": true}, {"formula": "Au", "share_of_atoms": 0.25}], "energy_above_that_mixture_meV_per_atom": -8}, "structure": {"cell": {"a": 4.549, "b": 13.846, "c": 7.173}, "sites": [["Rb", "4c", 0, 0.3597, 0.25], ["Au", "4a", 0, 0, 0], ["Au", "4c", 0, 0.6501, 0.25], ["P", "4c", 0, 0.1101, 0.25]], "relaxed_in": "r²SCAN+rVV10", "before_relaxation": {"source": "a guess, made by putting other elements into another crystal's structure, and relaxing or resizing it with learned potentials", "space_group": "Cmcm", "cell": {"a": 4.542, "b": 14.042, "c": 7.314}, "sites": [["Rb", "4c", 0, 0.3555, 0.25], ["Au", "4a", 0, 0, 0], ["Au", "4c", 0, 0.644, 0.25], ["P", "4c", 0, 0.1052, 0.25]]}}, "notes_on_the_results": {"notes": ["The strongest bonds, judged by their lengths, form a three-dimensional network only if contacts that aren't among the listed neighbours are counted too, of which the shortest is Rb–Au at 3.49 Å.", "Learned potentials relaxed some other structures of this formula and put them higher, and DFT didn't calculate them, so one may still be lower.", "No moments survive from a start with parallel spins.", "The band gap is indirect, from a point near k = (0.52, 0, 0.44) to Γ. The least direct gap lies at a point near k = (0.54, 0.04, 0.47). Here k is in the reciprocal axes of the conventional cell.", "At its size, the gap in r²SCAN+rVV10 is typically 20 to 40% too narrow, by our tests, and can be under half the real one."], "on_the_method": {"known_error": "On compounds with a large volume per atom in our tests, it missed measured formation enthalpies by 0.06 eV per atom and volumes by 1.7% on average. Its competing phases and elements may have used any of our builds. Put on one zero, their energies agreed within 0.13 meV per atom in nine of ten, but about one magnetic run in fifty ended in another state."}}, "run_times": {"relaxation_and_ground_state": ["The learned potential PET-MAD, first guess at the structure, which DFT may not use (8 atoms): 12 s on 4 vCPUs (Intel Xeon).", "Our DFT code, r²SCAN+rVV10 single point, 3 runs (8 atoms): from 8 s (24 k-points) to 23 s (162 k-points) on 4 vCPUs (Intel Xeon), summing to 45 s.", "Our DFT code, r²SCAN+rVV10 relaxation (8 atoms, 48 k-points, 6 steps): 25 s on 4 vCPUs (Intel Xeon).", "Our DFT code, r²SCAN+rVV10 single point with band energies, 4 runs (8 atoms, 48 k-points): from 14 s (bands at 36 k-points) to 27 s (bands at 56 k-points) on 4 vCPUs (Intel Xeon), summing to 79 s.", "Our DFT code, r²SCAN+rVV10+SOC single point with band energies (8 atoms, 24 k-points, bands at 11 k-points): 11 s on 16 vCPUs (Intel Xeon).", "Together these used 14 vCPU-minutes."]}}